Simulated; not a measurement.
{"material": "amorphous Y₂O₃", "defect": "Gd in place of Y", "method": "These results are calculated by density functional theory, in the hybrid HSE06 unless a key names another functional. The film is modelled by 6 periodic cells, with no surface, which were chosen from 12 for a low energy and a wide gap. First the learned potential PET-MAD-S 1.6 quenched them from the melt at about 600 K/ps, with springs to keep hot anions from pairing. r²SCAN then aged each by keeping whichever of over 100 local disturbances lowered it, and r²SCAN+rVV10 relaxed it to zero stress. Plain r²SCAN then relaxed its atoms once more. Each site is a random Y atom of a cell. The film only relaxes about the defect, and isn't melted or annealed with it, so an impurity that was there during growth may be bonded otherwise. Our plane-wave PAW DFT code relaxed each charge at fixed volume and spin, first in r²SCAN (500 eV) from distorted starts and from the neighbouring charges' structures, and then in HSE06 (450 eV) from the best of those, at the k-point (¼, ¼, ¼), with Γ too for the band edges. Spin–orbit coupling and zero-point motion are left out. Charged cells have Kumagai and Oba's correction, and vertical levels that of Gake et al., both in our own code, with the film's dielectric constants from perturbation theory in r²SCAN, at Γ in one to three of its cells.", "known_error": "In our tests, mostly on vacancies, H and main-group guests in oxides and nitrides, a site's thermodynamic level in HSE06 moved by 0.05 eV in VASP at the same structures (root mean square), by 0.2 in a cell four times as large, and by 0.2 with 60% more starts, which moved a mean of six sites by 0.1. Most hardly moved, and a few by 1 eV or more. Those starts moved HSE06's vertical levels by 0.4 eV, and formation energies in both HSE06 and r²SCAN by 0.2, apart from two sites in Si₃N₄. Where we compared them, HSE06's gaps of such cells lay from about 1.5 eV under measured ones (SiO₂ and AlN) to about 1 over (Nb₂O₅), so whether a level near an edge is in a real film's gap isn't settled.", "check_against_measurements": "In HSE06, eleven vertical levels in amorphous oxides were 0.9 eV from measured absorption, photoemission and detrapping energies (root mean square), which misses our bar of 0.6, though an absorption also has the attraction that these leave out. The error in a change was 1.2 eV, against 2.1 for predicting none. HSE06's thermodynamic levels in two silicate glasses failed against redox potentials in melts: under 80% of pairs were in order, and changes were worse than predicting none. A melt compensates each charge and these cells don't, and the errors follow the defect's charge, by about 1 eV for each unit.", "warnings": ["Where a relaxed state has an unpaired hole on the film's anions, its spin was only tried parallel to the 4f shell's."], "definitions": "A level is the Fermi level at which two relaxed charges are equal in energy, whatever barrier lies between them. A vertical level keeps the atoms of its first charge, and has no attraction between electron and hole. Each method's edges are its own highest filled and lowest empty levels of the same cell with nothing added. They can be tail states, and they and the film's own traps can lie on the miscoordinated atoms that a fast quench leaves. U is the level at which a charge gains an electron less that at which it loses one. It is given only at sites where every carrier is on or beside the defect, and the spin on the Gd changes in both steps with no bond between anions made or broken, so its mean needn't be the difference of the mean levels. A carrier counts as spread if under about half of it lies in a sphere of 15 atoms' volume. So small a cell can't hold a shallow, hydrogen-like state. A state with no unpaired electron is spin-restricted. Each method has its own state of each charge, which is the lowest that it found, except that one with a spread carrier has to be 0.7 eV lower to count, and one with a carrier trapped elsewhere 0.5 eV. Charges that weren't tried can be lower, as the film itself can trap further carriers. A bond is any contact within 0.45 Å of the covalent radii's sum that no third atom bridges at over 80°. Formation energies have the Fermi level at the method's own valence edge, and exchange atoms with hcp Gd and hcp Y. They leave out what the glass itself gained, where undoing the defect shows a gain. If the Gd held all the change, its formal valence would be the charge plus 3. An atom's spin or share is that in its Voronoi cell.", "charges_tried": ["+1", "0", "−1"], "site": "5 of 6", "place_angstrom": [0.21, 10.6, 7.73], "bonds_of_the_Y_that_was_there_in_r2scan": "O at 2.18, O at 2.20, O at 2.24, O at 2.29, O at 2.31, O at 2.42 Å", "the_host_cells_atoms_by_number_of_bonds_in_r2scan": {"O": {"3": 5, "4": 52, "5": 5, "6": 1}, "Y": {"5": 7, "6": 26, "7": 9}}, "structure_before_relaxing_made_from_the_r2scan_host": {"lattice_angstrom": [[11.606, -0.071, -0.115], [-0.07, 11.748, 0.019], [-0.113, 0.019, 11.492]], "positions_angstrom": {"O1": [10.02, 11.46, 0.29], "O2": [5.83, 6.68, 4.53], "O3": [5.12, 6.99, 0.14], "O4": [5.86, 2.16, 5.34], "O5": [7.75, 8.79, 0.05], "O6": [5.95, 8.96, 6.65], "O7": [10.16, 11.5, 8.87], "O8": [7.33, 9.49, 8.81], "O9": [3.07, 3.75, 8.38], "O10": [5.1, 6.6, 9.06], "O11": [9.35, 2.87, 2.49], "O12": [8.07, 8.99, 4.51], "O13": [7.64, 5.45, 11.16], "O14": [9.3, 3.18, 8.11], "O15": [1.24, 4.76, 2.59], "O16": [7.51, 0.63, 9.1], "O17": [7.93, 6.79, 2.24], "O18": [1.16, 11.25, 11.47], "O19": [6.03, 9.17, 2.44], "O20": [0.23, 3.73, 6.17], "O21": [3.71, 4.1, 11.32], "O22": [0.75, 6.33, 7.71], "O23": [4.55, 1.02, 8.85], "O24": [3.56, 6.6, 2.32], "O25": [1.36, 7.39, 4.32], "O26": [1.28, 2.33, 0.4], "O27": [5.48, 4.69, 6.63], "O28": [10.47, 6.17, 4.54], "O29": [8.05, 6.95, 6.63], "O30": [3.5, 7.1, 6.79], "O31": [1.9, 6.81, 10.3], "O32": [2.93, 2.12, 5.91], "O33": [4.46, 9.83, 8.83], "O34": [0.55, 2.98, 9.22], "O35": [1.55, 0.53, 8.9], "O36": [5.76, 4.65, 2.21], "O37": [11.71, 2.28, 3.41], "O38": [7.71, 11.38, 6.36], "O39": [3.32, 11.13, 2.91], "O40": [9.93, 2.49, 11.21], "O41": [8.01, 4.54, 4.17], "O42": [1.34, 8.44, 1.75], "O43": [7.36, 2.76, 0.34], "O44": [10.38, 8.77, 10.64], "O45": [3.64, 4.59, 4.29], "O46": [10.52, 8.72, 7.36], "O47": [6.99, 11.58, 0.38], "O48": [9.33, 1.84, 5.33], "O49": [1.23, 9.65, 5.9], "O50": [4.47, 11.13, 6.07], "O51": [4.02, 9.57, 11.51], "O52": [10.23, 5.37, 1.35], "O53": [5.89, 11.7, 3.49], "O54": [3.1, 2.28, 2.96], "O55": [11.45, 0.51, 6.31], "O56": [3.75, 8.88, 4.64], "O57": [10.14, 8.36, 1.98], "O58": [1.7, 9.36, 8.74], "O59": [6.21, 3.4, 9.33], "O60": [-1.37, 5.92, 9.82], "O61": [0.49, 11.15, 2.89], "O62": [3.98, 0.79, 0.1], "O63": [8.89, 11.62, 3.09], "Y64": [11.05, 4.48, 8.16], "Y65": [1.29, 2.04, 7.31], "Y66": [5.9, 6.76, 6.98], "Y67": [10.87, 0.44, 4.15], "Y68": [3.0, 7.7, 0.5], "Y69": [3.5, 4.34, 1.99], "Y70": [5.75, 9.66, 4.62], "Y71": [9.14, 1.1, 7.5], "Y72": [5.92, 11.11, 7.82], "Y73": [2.93, 10.94, 10.0], "Y74": [8.73, 1.19, 1.16], "Y75": [2.66, 2.59, 10.25], "Y76": [5.09, 10.95, 1.5], "Y77": [8.31, 9.07, 6.86], "Y78": [11.31, 3.44, 1.38], "Y79": [1.81, 3.44, 4.46], "Y80": [5.71, 8.55, 10.22], "Y81": [5.97, 1.46, 10.52], "Y82": [1.9, 9.57, 3.72], "Y83": [8.55, 10.51, 10.28], "Y84": [10.03, 3.69, 4.56], "Y85": [9.22, 7.06, 0.11], "Y86": [4.16, 0.9, 4.5], "Y87": [3.44, 6.72, 4.57], "Y88": [11.41, 0.99, 10.36], "Y89": [11.44, 9.84, 0.88], "Y90": [5.53, 5.09, 10.64], "Y91": [0.03, 6.72, 2.7], "Y92": [8.31, 6.74, 4.47], "Y93": [8.25, 9.46, 2.32], "Y94": [2.88, 5.96, 8.52], "Y95": [5.84, 4.29, 4.56], "Y96": [4.86, 2.85, 7.46], "Y97": [8.44, 3.7, 10.05], "Y98": [0.1, 7.53, 6.05], "Y99": [5.78, 7.0, 2.2], "Y100": [7.98, 4.49, 1.81], "Y101": [2.11, 0.73, 1.7], "Y102": [7.55, 0.89, 4.58], "Y103": [3.33, 9.3, 6.91], "Y104": [0.04, 7.68, 9.42], "Gd105": [0.21, 10.6, 7.73]}}, "gap_in_hse06_ev": 5.01, "gap_in_r2scan_ev": 3.98, "levels": [{"charges": "+1/0", "above_valence_edge_in_hse06_ev": 0.68, "below_conduction_edge_in_hse06_ev": 4.33, "above_valence_edge_in_r2scan_ev": -0.06, "notes_on_hse06": ["Here the spin changes on the atoms beside the Gd, and hardly on the Gd itself."]}, {"charges": "0/−1", "above_valence_edge_in_hse06_ev": 4.56, "below_conduction_edge_in_hse06_ev": 0.45, "above_valence_edge_in_r2scan_ev": 3.74, "notes_on_hse06": ["Here a carrier lies mainly on the film's atoms beyond the defect's first neighbours at charge −1, in a trap that the film has anyway or that the defect made."]}], "vertical_levels": [{"from_charge": "+1", "to_charge": "0", "above_valence_edge_in_hse06_ev": 2.26, "below_conduction_edge_in_hse06_ev": 2.75}], "states_in_hse06": [{"charge": "+1", "unpaired_electrons": 8, "carriers": "on or beside the defect", "lowest_of_the_charges_tried_at_fermi_levels": "below 0.68 eV", "formation_energy_in_r2scan_ev": 0.5, "correction_included_in_hse06_ev": 0.18, "bonds_of_the_added_Gd": "O at 2.21, O at 2.24, O at 2.26, O at 2.31, O at 2.31, O at 2.41 Å", "atoms_with_most_spin": [{"atom": "Gd105", "spin": 6.97}, {"atom": "O58", "spin": 0.76, "from_the_added_atom_angstrom": 2.4, "bonds": "Gd at 2.41, Y at 2.42, Y at 2.52, Y at 2.73 Å"}, {"atom": "O49", "spin": 0.15, "from_the_added_atom_angstrom": 2.3, "bonds": "Y at 2.31, Gd at 2.31, Y at 2.37, Y at 2.38 Å"}, {"atom": "O31", "spin": 0.11, "from_the_added_atom_angstrom": 4.6, "bonds": "Y at 2.17, Y at 2.22, Y at 2.25 Å"}], "other_minima": [{"uncorrected_energy_over_this_in_hse06_ev": 0.07, "unpaired_electrons": 8}, {"uncorrected_energy_over_this_in_hse06_ev": 0.46, "unpaired_electrons": 8}], "unpaired_electrons_tried_in_either_method": [8], "starts": {"HSE06": 3, "r²SCAN": 9}, "largest_force_ev_per_angstrom": 0.025, "relaxed_positions_of_atoms_that_moved_over_0.15_angstrom": {"O9": [3.44, 4.16, 8.69], "O10": [5.08, 6.79, 9.0], "O14": [9.38, 3.05, 8.15], "O20": [0.23, 3.46, 6.09], "O21": [3.97, 3.98, 11.45], "O22": [0.71, 6.11, 7.68], "O23": [4.3, 1.31, 9.04], "O27": [5.65, 4.69, 6.64], "O31": [1.79, 6.97, 10.32], "O34": [0.79, 2.74, 9.05], "O35": [1.51, 0.13, 8.78], "O37": [11.97, 2.04, 3.18], "O44": [10.39, 8.62, 10.64], "O46": [10.44, 8.49, 7.37], "O49": [1.27, 9.52, 6.01], "O55": [11.4, 0.26, 6.23], "O58": [1.65, 8.69, 8.37], "O60": [-1.4, 5.56, 9.71], "Y64": [11.18, 4.19, 8.05], "Y65": [1.31, 1.68, 7.2], "Y73": [3.06, 11.16, 10.16], "Y75": [2.8, 2.7, 10.25], "Y85": [9.11, 7.11, 0.24], "Y90": [5.49, 5.14, 10.44], "Y94": [2.83, 6.23, 8.5], "Y96": [4.91, 2.97, 7.55], "Y97": [8.57, 3.81, 10.05], "Y101": [1.97, 0.81, 1.85], "Y104": [-0.22, 7.36, 9.39], "Gd105": [0.08, 10.42, 7.77]}}, {"charge": "0", "unpaired_electrons": 7, "carriers": "on or beside the defect", "lowest_of_the_charges_tried_at_fermi_levels": "above 0.68 eV and below 4.56 eV", "formation_energy_in_r2scan_ev": 0.44, "bonds_of_the_added_Gd": "O at 2.20, O at 2.23, O at 2.27, O at 2.33, O at 2.33, O at 2.48 Å", "atoms_with_most_spin": [{"atom": "Gd105", "spin": 6.98}], "unpaired_electrons_tried_in_either_method": [7], "starts": {"HSE06": 2, "r²SCAN": 10}, "largest_force_ev_per_angstrom": 0.013}, {"charge": "−1", "unpaired_electrons": 8, "carriers": "some trapped elsewhere in the film", "lowest_of_the_charges_tried_at_fermi_levels": "above 4.56 eV", "formation_energy_in_r2scan_ev": 4.19, "correction_included_in_hse06_ev": 0.04, "bonds_of_the_added_Gd": "O at 2.22, O at 2.24, O at 2.31, O at 2.32, O at 2.35, O at 2.68 Å", "atoms_with_most_spin": [{"atom": "Gd105", "spin": 7.13}, {"atom": "Y67", "spin": 0.19, "from_the_added_atom_angstrom": 3.7, "bonds": "O at 2.18, O at 2.21, O at 2.22, O at 2.35, O at 2.38 Å"}, {"atom": "Y77", "spin": 0.13, "from_the_added_atom_angstrom": 3.8, "bonds": "O at 2.15, O at 2.27, O at 2.34, O at 2.34, O at 2.45, O at 2.46 Å"}], "unpaired_electrons_tried_in_either_method": [8], "starts": {"HSE06": 2, "r²SCAN": 10}, "largest_force_ev_per_angstrom": 0.04, "relaxed_positions_of_atoms_that_moved_over_0.15_angstrom": {"O32": [3.08, 2.27, 5.96], "O35": [1.62, 0.68, 8.99], "O38": [7.55, 11.43, 6.36], "O55": [12.02, 0.57, 6.05], "Y65": [1.43, 2.13, 7.34], "Y71": [8.98, 1.11, 7.56], "Gd105": [0.17, 10.65, 7.55]}}]}